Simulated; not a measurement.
{"formula": "Na2SrCdAs2", "space_group": "Pmc2_1", "property": "band gap", "method": {"name": "HSE06, without phonons or spin–orbit coupling, but for the values that name the coupling", "program": "dft", "known_error": "In our tests on 27 semiconductors to which it gave under 1 eV, HSE06 missed the measured gap by 0.2 eV on average."}, "notes": ["In our tests on 16 gaps under 4 eV, HSE06 with the coupling was 0.2 eV narrower than measured on average, and it can be 1 eV narrower in an ionic crystal."], "structure": {"cell": {"a": 4.495, "b": 8.624, "c": 7.629}, "sites": [["Na", "2a", 0, 0.1665, 0], ["Na", "2b", 0.5, 0.0782, 0.3256], ["Sr", "2a", 0, 0.436, 0.3711], ["Cd", "2b", 0.5, 0.3067, 0.7135], ["As", "2a", 0, 0.1522, 0.6167], ["As", "2b", 0.5, 0.378, 0.0817]], "relaxed_in": "r²SCAN+rVV10", "starting_structure": "a calculated one, made by putting other elements into a structure from the Materials Project or the Crystallography Open Database and relaxing it with the learned potential PET-OMat"}, "values": {"band_gap_eV": 0.72, "gap_type": "direct", "valence_top_at": "Γ", "conduction_bottom_at": "Γ", "least_direct_gap_eV": 0.72, "band_gap_with_spin_orbit_eV": 0.66}, "ground_state": {"method": "r²SCAN+rVV10", "program": "dft", "energy_above_hull_meV_per_atom": 0, "band_gap_eV": 0.52, "magnetic_order": "none"}, "notes_on_the_results": {"notes": ["The gap with spin–orbit coupling is HSE06's, less the 0.06 eV that the coupling takes from the gap in r²SCAN on this structure."]}, "run_times": {"this_property": ["HSE06 single point with band energies (12 atoms, 54 k-points, bands at 3 k-points): 52 s on 16 vCPUs (Intel Xeon).", "r²SCAN single point, 2 runs (12 atoms): 15 s (45 k-points) and 33 s (144 k-points) on 4 vCPUs (Intel Xeon).", "r²SCAN single point with band energies (12 atoms, 72 k-points, bands at 111 k-points): 21 s on 16 vCPUs (Intel Xeon).", "r²SCAN single point with band energies (12 atoms, 72 k-points, bands at 4 k-points): 23 s on 4 vCPUs (Intel Xeon).", "r²SCAN+SOC single point with band energies (12 atoms, 54 k-points, with a search for the band edges over many further k-points): 1.9 min on 16 vCPUs (Intel Xeon).", "Together these used 55 vCPU-minutes.", "Of these, the runs added for a study of the band edges with spin–orbit coupling (methods run: r²SCAN, r²SCAN+SOC) used 42 vCPU-minutes.", "A calculation may also rest on runs that weren't added for it."]}}